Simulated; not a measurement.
{"formula": "MgFe2Pt9", "space_group": "P4/mmm", "property": "orbital make-up of the electronic states", "method": {"name": "r²SCAN, with Löwdin's projections of the states", "program": "our DFT code", "known_error": "In our tests on 61 crystals, our DFT code and VASP agreed within 0.05 eV on a centre and 1 point on a share nine times in ten, but another choice of orbitals often changes a share by 10 to 60% of itself, and typically moves a centre by 0.1 eV, or by 0.3 for an early metal's d and 0.7 for a metal's p."}, "notes": ["Our DFT code projects the states on free atoms' orbitals, made orthogonal by Löwdin's method, and our own script averages over energy, so counts and shares are approximate.", "A shell's centre is the mean energy of the middle 80% of its filled states, over all its element's atoms, and its marks are the means around their 10% and 90% points. Its count includes its share of the bonds, so a formally empty shell has one too.", "Energies are from the Fermi level, and states are counted down to −12 eV. A shell may have gaps between its marks, so its centre is a mean and needn't be a level. Weight in a distant band can pull a mark far out, and the centre too.", "Densities of states are of both spins, and are converged to about 5%, except beside narrow peaks and in dips. Those at the Fermi level are averaged over about 0.1 eV, so beside a steep edge they take in its tail.", "The rest of the states lies in shells that aren't named, such as most elements' outer s, or in no orbital, as between the atoms. Most metals' empty p shells aren't projected on, so their neighbours' counts and shares take in part of that weight.", "These states are calculated without spin–orbit coupling, which would split Pt 5d.", "The remaining notes are on the crystal's structure and ground state.", "r²SCAN can give a metal moments that are too large, or that the real one lacks, and can choose the wrong order."], "caution": "The crystal's structure or ground state is in some doubt; see the notes after the results.", "values": {"filled_shells": {"Fe 3d": {"electrons_per_atom": 6.4, "centre_eV": -4.17, "lower_mark_eV": -6.2, "upper_mark_eV": -1.4}, "Pt 5d": {"electrons_per_atom": 9.0, "centre_eV": -3.55, "lower_mark_eV": -6.1, "upper_mark_eV": -1.1}}, "states_at_the_fermi_level_per_eV_per_atom": 0.71, "mean_states_per_eV_per_atom_in_ranges_from_the_fermi_level": {"−1.5 to 0 eV": 0.85, "−0.3 to 0 eV": 0.7, "0 to 0.3 eV": 0.68, "0 to 1.5 eV": 0.72}, "shares_at_the_fermi_level_percent": {"Pt 5d": 79, "Fe 3d": 8, "the rest": 13}, "states_at_the_fermi_level_per_eV_per_atom_of_its_element": {"Fe 3d": 0.36, "Pt 5d": 0.75}}, "structure": {"cell": {"a": 3.906, "c": 11.656}, "sites": [["Mg", "1a", 0, 0, 0], ["Fe", "2g", 0, 0, 0.3342], ["Pt", "1c", 0.5, 0.5, 0], ["Pt", "2e", 0, 0.5, 0.5], ["Pt", "2h", 0.5, 0.5, 0.3352], ["Pt", "4i", 0, 0.5, 0.1717]], "relaxed_in": "r²SCAN", "starting_structure": "a calculated one from the Alexandria database"}, "ground_state": {"method": "r²SCAN", "program": "our DFT code", "energy_above_hull_meV_per_atom": 0, "magnetic_order": "antiferromagnetic", "kind_of_order_is_decided_in_this_method": false}, "notes_on_the_results": {"notes": ["Within 1.5 eV of the Fermi level the density of states, per eV and atom and averaged over about 0.1 eV, is highest (1.41) at +0.80 eV. It stays above half of that from +0.58 to +1.08 eV. Within 1.5 eV of the Fermi level it is lowest (0.33) at the upper end of that range.", "The remaining notes are on the crystal's structure and ground state.", "The magnetic order is undecided, since the lowest states are too close to rank with confidence."]}, "run_times": {"this_property": ["Our DFT code, r²SCAN single point with density of states (24 atoms, 243 k-points, 867-point k-mesh for the density of states, spin-polarised): 84 s on 16 vCPUs (AMD EPYC)."]}}